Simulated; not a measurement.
{"formula": "KSrPuCl6", "space_group": "P-31c", "property": "magnetic ground state among collinear orders", "method": {"name": "r²SCAN+U (U = 1 eV on Pu)", "program": "dft", "known_error": "Our tests don't give its error for the magnetic order of a compound of Np or Pu, and it can choose the wrong order, or give one to a crystal that really has none."}, "notes": ["The moments are spins alone, and a site's is that within a sphere whose radius is about 0.4 of its atom's shortest bond.", "The values with spin–orbit coupling rest on a further run, with no atom moved and the spins started along c. All the others leave it out. A small change in an actinide's spin doesn't show that the coupling matters little.", "The moments on plutonium are the spins alone, without the orbital moment, which opposes the spin and is usually as large or larger. The real moments on plutonium, and their order, may be quite different, or they may vanish. With five 5f electrons plutonium's real moment is about 1 μB at most, and with six it is zero, so a larger spin here doesn't mean a larger real moment.", "With spin–orbit coupling a gap in r²SCAN+U is usually too narrow, so it needn't be nearer the real one than the gap without."], "caution": "Some of these results are doubtful; see the notes after them.", "values": {"magnetic_order": "ferromagnetic", "kind_of_order_is_decided_in_this_method": false, "net_moment_μB_per_formula_unit": 5.0, "magnetisation_T": 0.19, "site_moments_μB": {"Pu": 4.72}, "with_spin_orbit": {"sizes_of_spin_moments_μB": {"Pu": 4.56}, "net_spin_moment_μB_per_formula_unit": 4.86}, "without_it_on_the_same_k_points": {"sizes_of_spin_moments_μB": {"Pu": 4.72}, "net_spin_moment_μB_per_formula_unit": 5.0}}, "structure": {"cell": {"a": 7.43, "c": 12.829}, "sites": [["K", "2b", 0, 0, 0], ["Sr", "2c", "1/3", "2/3", 0.25], ["Pu", "2d", "2/3", "1/3", 0.25], ["Cl", "12i", 0.016, 0.3682, 0.6328]], "relaxed_in": "r²SCAN+U (U = 1 eV on Pu)", "starting_structure": "a calculated one from the Alexandria database"}, "ground_state": {"method": "r²SCAN+U", "program": "dft", "energy_above_hull_meV_per_atom": 43}, "notes_on_the_results": {"notes": ["The magnetic order is undecided, since the lowest states are too close to rank with confidence. One of them has opposed spins and no net moment, and the values are for another. The spins lie 7.4 Å or more apart and hardly couple, so they would be paramagnetic at all but the lowest temperatures.", "This is the lowest state found from nine collinear starts. With the full k-points, and relaxed only where that promised a gain, the best other state, in which the share of Pu–Pu pairs that are opposed is none at 7.42 Å and all at 7.71 Å, lies within 0.1 meV per Pu of it.", "An order of the f orbitals strains the crystal by up to 0.4% and shifts atoms by up to 0.02 Å, which is averaged out in the structure that is given.", "The electrons with a U may settle in several states, and this is the lowest that a search found in this cell. The orbitals with a U have less symmetry than the starting structure, and the atoms were free to follow. A run that starts from free atoms' orbitals, with high parallel spins, ends instead in a metal. That lies 57 meV per atom above the lowest state that a search of the orbitals finds, with both on a starting guess that a learned potential had relaxed and DFT hadn't."]}}